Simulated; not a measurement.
{"formula": "Mg2TiIr5B2", "space_group": "P4/mbm", "property": "Seebeck coefficient against doping and temperature", "of": {"carriers": "holes"}, "method": {"name": "Boltzmann equation at a constant relaxation time, on HSE06's bands with spin–orbit coupling, as our own script fitted them to its levels and r²SCAN's", "program": "The DFT code and BoltzTraP2 26.3.1", "known_error": "In our tests on five undoped semimetals at 300 K, it had the wrong sign in two, and missed the measured coefficients by 8 to 79 μV/K, while it gave another, Fe₂VAl, a false gap of about 1 eV. In later tests with the DFT code on ScAs and WSi₂, whose bands overlap by over 1 eV, it had the right signs, and missed their small coefficients by up to 7 μV/K. Our only test on a doped crystal whose bands overlap by over 0.1 eV in r²SCAN was Cu₃SbSe₄, which is really a semiconductor, and there it missed measured coefficients by up to 370 μV/K."}, "notes": ["Each mass is that of one parabolic band with as many holes and the same conductivity or Seebeck coefficient. Those are of the holes alone, and count the undoped crystal's own among them.", "The values without an axis are for grains of all orientations side by side.", "While one sign of carrier conducts, the coefficient depends on how the relaxation time changes with energy, and not on its length. The second set of values has scattering in proportion to the density of states, which in doped crystals missed measurements by more, nearly always falling short, and sometimes had the wrong sign. Among undoped semimetals it had the measured sign in CoSi, NbP, NbAs, TaAs and ScAs, but on r²SCAN's bands not in Fe₂VAl.", "Doping only moves the Fermi level in the static crystal's bands, which is crude at 10²¹ per cm³. Phonon drag and polarons are left out, and whether the crystal can be so doped or so heated isn't calculated."], "caution": "Some of these results are doubtful; see the notes after them.", "structure": {"cell": {"a": 9.458, "c": 2.947}, "sites": [["Mg", "4g", 0.1771, 0.6771, 0], ["Ti", "2a", 0, 0, 0], ["Ir", "2c", 0, 0.5, 0.5], ["Ir", "8j", 0.071, 0.2164, 0.5], ["B", "4g", 0.3763, 0.8763, 0]], "relaxed_in": "r²SCAN", "starting_structure": "a calculated one from the Materials Project"}, "values": {"seebeck_coefficient_microvolt_per_K": null}, "ground_state": {"method": "r²SCAN", "program": "dft", "energy_above_hull_meV_per_atom": 8, "magnetic_order": "none"}, "notes_on_the_results": {"notes": ["The fit to HSE06's levels misses by more than our check allows. So the figures are only a guide, and aren't counted as this crystal's values.", "The bands are r²SCAN's, corrected by a fit to HSE06's own levels at 60 k-points. Near the edges the fit misses a point that is left out of it by about 41 meV, on average.", "The bands have an overlap of 2.34 eV, against an overlap of 1.62 eV in r²SCAN with spin–orbit coupling. A narrow gap or an overlap can change much with the method, and these results with it. HSE06 was made self-consistent on a thin k-mesh, which can widen a narrow gap by about 0.05 eV.", "Within 0.3 eV of their top, the valence bands have maxima at A (one valley). Valleys with a barrier of under 15 meV between them count as one.", "BoltzTraP2 interpolated the bands from 633 k-points that symmetry leaves distinct, and misses further points in and around the overlap by about 7 meV.", "If the real crystal has a gap, even HSE06 may leave it too narrow or closed, since the structure was relaxed without one, which can move the bonds that set it.", "The undoped crystal's own electrons and holes change the coefficient by 10 μV/K or more up to 10²¹ per cm³ at 300 K, up to 10²¹ at 600 K and up to 10²¹ at 900 K, and the second set's often at heavier doping and lower temperature too. Those values hang on the overlap, and on giving electrons and holes the same relaxation time.", "The undoped values hang on the overlap, and the coefficient above all on the assumption that electrons and holes have the same relaxation time.", "The highest power factor is sought among the dopings of 10¹⁷ to 10²¹ per cm³ that give the coefficient the carriers' own sign, and leave the Fermi level within 0.5 eV of the overlap. At 600 and 900 K it is still rising at one of those limits. At 300, 600 and 900 K its coefficient is under 100 μV/K in size, so the carriers' own conduction of heat would leave a poor thermoelectric."]}, "run_times": {"this_property": ["r²SCAN+SOC single point with band energies, 19 runs (20 atoms, 180 k-points): from 26 s (bands at 4 k-points) to 80 s (bands at 51 k-points) on 16 vCPUs (AMD EPYC), summing to 16 min.", "Gaussian-process model of a hybrid's correction to the bands, 5 runs: 1 to 2 s each on 4 vCPUs (AMD EPYC), summing to 9 s.", "HSE06+SOC single point with band energies, 8 runs (20 atoms, 12 k-points, light settings): from 63 s (bands at 6 k-points) to 81 s (bands at 9 k-points) on 32 vCPUs (AMD EPYC), summing to 9.3 min.", "BoltzTraP2, band interpolation and Boltzmann transport (20 atoms, 34 bands, 633 irreducible k-points): 17 s on 4 vCPUs (AMD EPYC).", "BoltzTraP2, band interpolation and search for valleys (20 atoms, 34 bands, 633 irreducible k-points): 10 s on 4 vCPUs (AMD EPYC).", "Together these used 9.3 vCPU-hours."]}}